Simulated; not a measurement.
{"formula": "Rb2YScSe4", "space_group": "P2/m", "property": "refractive index and optical absorption", "method": {"name": "r²SCAN+rVV10 by independent particles, moved to HSE06's gap, without excitons, local fields, phonons or spin–orbit coupling", "program": "dft", "known_error": "In our tests on 54 crystals with direct gaps over 1.2 eV, it missed the refractive index measured below the gap by 3% on average, while Abbe numbers were about a quarter too high, and absorption near the edge was often only half the measured."}, "notes": ["The onsets share the error of HSE06's gap. In our tests on 150 semiconductors to which it gave 1 to 4 eV, HSE06 missed the measured gap by 0.3 eV on average, and was up to about 1 eV too narrow in ionic ones.", "The remaining notes are on the crystal's structure and ground state.", "The gap in r²SCAN+rVV10 is typically 20 to 30% too narrow, by our tests."], "caution": "Some of these results are doubtful; see the notes after them.", "values": {"refractive_index_at_long_wavelengths": 2.32, "electronic_permittivity": 5.4, "refractive_index_at_589_nm": 2.5, "refractive_index_at_589_nm_by_polarisation": {"perpendicular to the ab plane": 2.37, "along a": 2.56, "along b": 2.56}, "birefringence_at_long_wavelengths": 0.125, "birefringence_at_589_nm": 0.187, "abbe_number": null, "onset_of_direct_absorption_at_1_per_μm_eV": 3.21, "onset_above_band_gap_eV": 0.73, "onset_of_direct_absorption_at_10_per_μm_eV": 3.35, "direct_absorption_at_589_nm_per_μm": 0, "efficiency_of_an_ideal_solar_cell_0.5_μm_thick_by_direct_absorption_percent": 4.3}, "structure": {"cell": {"a": 7.102, "b": 4.102, "c": 8.219, "beta": 106.72}, "sites": [["Rb", "1a", 0, 0, 0], ["Rb", "1e", 0.5, 0.5, 0], ["Y", "1f", 0, 0.5, 0.5], ["Sc", "1g", 0.5, 0, 0.5], ["Se", "2m", 0.2426, 0, 0.6951], ["Se", "2n", 0.2804, 0.5, 0.3098]], "relaxed_in": "r²SCAN+rVV10", "starting_structure": "a calculated one from the Alexandria database"}, "ground_state": {"method": "r²SCAN+rVV10", "program": "dft", "energy_above_hull_meV_per_atom": 10, "magnetic_order": "none"}, "notes_on_the_results": {"notes": ["Every transition is moved up by 0.57 eV, which makes the least direct gap 2.49 eV, as in HSE06. That is also its band gap, to within 0.02 eV.", "The transition across r²SCAN+rVV10's least direct gap, at Γ, is weak: its Kane energy 2|p|²/m is 0.05 eV, as a mean over polarisations. That is summed over the 2 transitions within about 0.03 eV of the lowest. The first transition at that point whose mean Kane energy is 1 eV or more lies 0.76 eV higher.", "Direct absorption that is under 1 per μm, but can still matter in a thick piece, begins at the least direct gap of 2.49 eV.", "Some polarisation reaches 1 per μm at 2.87 eV, and at 3.26 eV all of them do, a spread of 0.40 eV. The first polarisation lies along b and the last nearly perpendicular to the ab plane, 90° apart.", "Up to 9 eV, the mean ε₂, smoothed by 0.1 eV, has peaks of 7.6 at 3.7 eV, 5.8 at 5.4 eV and 6.0 at 7.4 eV.", "The mean index rises by 0.1707 from 656 to 486 nm, for an Abbe number of 8.8, which doesn't count, since the crystal absorbs at or near those wavelengths.", "Sunlight (AM1.5G) offers 6.5 mA/cm² above the band gap of 2.47 eV, of which a film 500 nm thick on a mirror, with no reflection at its front, absorbs 2.2. With only the radiative loss of a perfect absorber with that gap, a film's efficiency would be 4.3%.", "Spin–orbit coupling, which is left out, narrows the least direct gap by 0.15 eV, and may move the onsets by as much."]}, "run_times": {"this_property": ["HSE06 single point with band energies (8 atoms, 50 k-points, bands at 5 k-points): 13 s on 16 vCPUs (AMD EPYC).", "r²SCAN+rVV10 single point with independent-particle optics (8 atoms, 72 k-points, 104 bands, k·p interpolation between the k-points): 1.7 min on 4 vCPUs (Intel Xeon).", "r²SCAN+rVV10 single point with independent-particle optics (8 atoms, 72 k-points, 1 k-point for the optics, 26 empty bands): 19 s on 4 vCPUs (Intel Xeon).", "Together these used 12 vCPU-minutes."]}}